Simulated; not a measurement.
{"formula": "Sc3P", "space_group": "Pnma", "property": "relaxed structure and formation energy", "method": {"name": "r²SCAN", "program": "dft", "known_error": "On compounds other than oxides and halides in our tests, it missed measured formation enthalpies by 0.06 eV per atom and volumes by 1.6% on average. Its competing phases and elements may have used any of our builds. Put on one zero, their energies agreed within 0.13 meV per atom in nine of ten, but about one magnetic run in fifty ended in another state."}, "notes": ["A learned potential took the relaxation's first steps, and DFT finished it. No distortion of lower symmetry was looked for, except any that an order of spins or orbitals brings, so the crystal may be unstable against one.", "The hull is built from a list of measured and predicted phases of these elements, in the same method. Most of those were relaxed by a learned potential and then loosely by DFT, which in a few left the potential's cell as it was.", "In our tests the cohesive energies of 22 transition metals missed by 0.4 eV per atom on average, and a compound carries its elements' errors in proportion.", "The states at the Fermi level are averaged over about 0.1 eV.", "A label such as Sc1 counts that element's sites, in the structure's order.", "The formation energy is relative to hcp Sc (ferromagnetic in r²SCAN, unlike the real metal; the moments lower that metal by about 40 meV per Sc atom) and black P (measured enthalpies usually start from red P or else from white P, which lies higher).", "Our list of phases has no other structure of this formula, so none was compared."], "values": {"formation_energy_eV_per_atom": -0.893, "energy_above_hull_meV_per_atom": 0, "cohesive_energy_eV_per_atom": 4.76, "band_gap_eV": 0.0, "states_at_fermi_level_per_eV_per_atom": 0.53, "unenhanced_sommerfeld_coefficient_mJ_per_K2_per_mol_of_atoms": 1.25, "density_g_per_cm3": 3.34, "volume_Å3_per_atom": 20.64, "magnetic_order": "none", "dimensions_of_bonding": 3, "is_polar": false, "nearest_neighbours_Å": {"Sc–P": 2.66}, "neighbours": {"Sc1": "3 P (1 at 2.66, 1 at 2.69 and 1 at 3.45 Å, the nearest two 140° apart) and 12 Sc at 3.12 to 3.62 Å", "Sc2": "3 P (1 at 2.68, 1 at 2.69 and 1 at 2.86 Å) and 11 Sc at 3.06 to 3.58 Å", "P": "9 Sc (8 at 2.66 to 2.86 and 1 at 3.45 Å)"}, "lowest_mixture_of_other_formulas": [{"formula": "Sc3P2", "space_group": "Pnma", "share_of_atoms": 0.625, "formation_energy_eV_per_atom": -1.425, "structure_is_from": "the Materials Project"}, {"formula": "Sc", "share_of_atoms": 0.375}], "energy_above_that_mixture_meV_per_atom": -2}, "structure": {"cell": {"a": 6.788, "b": 8.436, "c": 5.767}, "sites": [["Sc", "4c", 0.0268, 0.25, 0.1419], ["Sc", "8d", 0.1752, 0.0505, 0.6503], ["P", "4c", 0.3734, 0.25, 0.9279]], "relaxed_in": "r²SCAN", "before_relaxation": {"source": "a calculated one from the Materials Project", "space_group": "Pnma", "cell": {"a": 6.8, "b": 8.463, "c": 5.765}, "sites": [["Sc", "4c", 0.0267, 0.25, 0.1411], ["Sc", "8d", 0.1747, 0.0499, 0.6505], ["P", "4c", 0.3734, 0.25, 0.9264]]}}, "notes_on_the_results": {"notes": ["Through its 3 P, Sc1 shares edges with 2 Sc, and corners with 20 Sc (Sc–P–Sc 65 to 140°). Through its 3 P, Sc2 shares edges with 3 Sc, and corners with 18 Sc (Sc–P–Sc 65 to 140°).", "The relaxed crystal is itself among the listed phases, one from the Materials Project, and the Materials Project or the COD lists a sample in its space group.", "No lower state came from starting with parallel or opposed spins."]}, "run_times": {"relaxation_and_ground_state": ["r²SCAN single point, 2 runs (16 atoms): 12 s (96 k-points, light settings) and 26 s (36 k-points, spin-polarised) on 4 vCPUs (AMD EPYC).", "r²SCAN single point, 9 runs (16 atoms): from 10 s to 35 s (both of those: 96 k-points, spin-polarised, light settings) on 16 vCPUs (AMD EPYC), summing to 2.8 min.", "r²SCAN relaxation (16 atoms, 120 k-points, 5 steps): 13 s on 16 vCPUs (AMD EPYC).", "r²SCAN single point with band energies (16 atoms, 144 k-points, bands at 145 k-points): 18 s on 16 vCPUs (AMD EPYC).", "Together these used 55 vCPU-minutes."]}}